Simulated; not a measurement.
{"formula": "Tl2PrSmS4", "space_group": "P2/m", "property": "relaxed structure and formation energy", "method": {"name": "r²SCAN+rVV10", "program": "our DFT code"}, "notes": ["A learned potential took the relaxation's first steps, and DFT finished it. No distortion of lower symmetry was looked for, except any that an order of spins or orbitals brings, so the crystal may be unstable against one.", "The values with spin–orbit coupling rest on a further run, with no atom moved. All the others leave it out. In our tests on six compounds, our DFT code and VASP differed by 0.01 eV per atom on average in the coupling's effect on the formation energy.", "The hull is built from a list of measured and predicted phases of these elements, in the same method. Most of those were relaxed by a learned potential and then loosely by DFT, which in a few left the potential's cell as it was.", "A label such as Tl1 counts that element's sites, in the structure's order.", "Our list of phases has no other structure of this formula, so none was compared.", "Pr and Sm are calculated as trivalent, with their 4f electrons held in the core, so those moments and levels are left out. Their PAW files are pslibrary's, regenerated with an added f projector that was set by agreement with VASP.", "Holding 4f in the core leaves false steps in formation energy from one lanthanide to the next. The energy above the hull mostly cancels these steps. A frozen 4f shell overstates the lanthanides' contraction. In our r²SCAN tests against measured cells, insulators' volumes were typically 2% too large with Pr or Nd and 1 to 2% too small with Dy to Tm, against 0.5% too large with Y, La or Lu. Sm's empty 4f level may really lie below the conduction band, and narrow the gap.", "The gap in r²SCAN+rVV10 is typically 20 to 30% too narrow, by our tests.", "Its values with spin–orbit coupling are our DFT code's without it, plus the changes that VASP finds in r²SCAN, since our DFT code can't add it with our PAW files that hold 4f electrons in the core."], "structure": {"cell": {"a": 7.159, "b": 4.132, "c": 7.805, "beta": 107.79}, "sites": [["Tl", "1a", 0, 0, 0], ["Tl", "1e", 0.5, 0.5, 0], ["Pr", "1f", 0, 0.5, 0.5], ["Sm", "1g", 0.5, 0, 0.5], ["S", "2m", 0.2412, 0, 0.708], ["S", "2n", 0.2698, 0.5, 0.2943]], "relaxed_in": "r²SCAN+rVV10", "before_relaxation": {"source": "a calculated one from the Alexandria database", "space_group": "P2/m", "cell": {"a": 7.227, "b": 4.172, "c": 7.876, "beta": 107.79}, "sites": [["Tl", "1a", 0, 0, 0], ["Tl", "1e", 0.5, 0.5, 0], ["Pr", "1f", 0, 0.5, 0.5], ["Sm", "1g", 0.5, 0, 0.5], ["S", "2m", 0.2395, 0, 0.7048], ["S", "2n", 0.2702, 0.5, 0.2971]]}}, "values": {"formation_energy_eV_per_atom": -1.684, "energy_above_hull_meV_per_atom": 2, "band_gap_eV": 1.68, "gap_is_direct": false, "least_direct_gap_eV": 1.8, "density_g_per_cm3": 6.26, "volume_Å3_per_atom": 27.48, "magnetic_order_without_4f_moments": "none", "formation_energy_with_spin_orbit_eV_per_atom": -1.649, "band_gap_with_spin_orbit_eV": 1.67, "least_direct_gap_with_spin_orbit_eV": 1.79, "dimensions_of_bonding": 3, "is_polar": false, "nearest_neighbours_Å": {"Sm–S": 2.81, "Pr–S": 2.86, "Tl–S": 3.21}, "neighbours": {"Tl1": "6 S at 3.25 Å [TlS₆ octahedron, angles 79 to 101°]", "Tl2": "6 S at 3.21 Å [TlS₆ octahedron, angles 79 to 101°]", "Pr": "6 S at 2.86 Å [PrS₆ octahedron, angles 86 to 94°]", "Sm": "6 S (2 at 2.81 and 4 at 2.82 Å) [SmS₆ octahedron, angles 86 to 94°]", "S1": "1 Sm at 2.81 Å, 2 Pr at 2.86 Å and 3 Tl (2 at 3.21 and 1 at 3.25 Å)", "S2": "2 Sm at 2.82 Å, 1 Pr at 2.86 Å and 3 Tl (1 at 3.21 and 2 at 3.25 Å)"}, "lowest_mixture_of_other_formulas": [{"formula": "TlSmS2", "space_group": "R-3m", "share_of_atoms": 0.5, "formation_energy_eV_per_atom": -1.707, "structure_is_from": "the Materials Project"}, {"formula": "TlPrS2", "space_group": "R-3m", "share_of_atoms": 0.5, "formation_energy_eV_per_atom": -1.665, "structure_is_by_analogy": true}], "energy_above_that_mixture_meV_per_atom": 2}, "notes_on_the_results": {"notes": ["Through its 6 S, Tl1 shares edges with 6 Tl, 4 Pr and 2 Sm, and corners with 6 Sm. Through its 6 S, Tl2 shares edges with 6 Tl, 2 Pr and 4 Sm, and corners with 6 Pr. Through its 6 S, Pr shares edges with 6 Tl, 2 Pr and 4 Sm, and corners with 6 Tl. Through its 6 S, Sm shares edges with 6 Tl, 4 Pr and 2 Sm, and corners with 6 Tl.", "The formation energy is relative to hcp Tl, double hcp Pr, rhombohedral Sm and orthorhombic S₈.", "No moments survive from a start with parallel spins.", "The band gap is indirect, from the zone-boundary point k = (0, 0, 0.5) to the zone-boundary point k = (0.5, 0.5, −0.5). The least direct gap lies at the zone-boundary point k = (0, 0, 0.5). Here k is in the reciprocal axes of the conventional cell.", "In VASP's r²SCAN, the gap with spin–orbit coupling is 1.73 eV, against 1.74 eV without it."], "on_the_method": {"known_error": "On compounds with a large volume per atom in our tests, it missed measured formation enthalpies by 0.06 eV per atom and volumes by 1.7% on average. Its competing phases and elements may have used any of our builds. Put on one zero, their energies agreed within 0.13 meV per atom in nine of ten, but about one magnetic run in fifty ended in another state."}}, "run_times": {"relaxation_and_ground_state": ["The learned potential PET-OMat, first guess at the structure, which DFT may not use (8 atoms): 9 s on 4 vCPUs (Intel Xeon).", "Our DFT code, r²SCAN+rVV10 single point (8 atoms, 48 k-points, spin-polarised): 14 s on 4 vCPUs (Intel Xeon).", "Our DFT code, r²SCAN+rVV10 relaxation (8 atoms, 48 k-points, 6 steps): 32 s on 4 vCPUs (Intel Xeon).", "Our DFT code, r²SCAN+rVV10 relaxation (8 atoms, 168 k-points, 2 steps): 10 s on 16 vCPUs (Intel Xeon).", "Our DFT code, r²SCAN+rVV10 single point with band energies (8 atoms, 48 k-points, bands at 112 k-points): 6 s on 16 vCPUs (Intel Xeon).", "Our DFT code, r²SCAN+rVV10 single point with band energies (8 atoms, 48 k-points, bands at 33 k-points): 19 s on 4 vCPUs (Intel Xeon)."]}}